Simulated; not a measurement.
{"formula": "MnGeO2", "space_group": "P2_1", "property": "magnetic ground state among collinear orders", "method": {"name": "r²SCAN+U+rVV10 (U = 1.7 eV on Mn)", "program": "dft", "known_error": "On oxides and halides with a U in our tests, it told rightly whether a magnet has a net moment or is an antiferromagnet in 158 of 184, missed measured ordered moments by 0.3 μB on average, and gave an order to 10 of 11 that really have none. Its competing phases and elements may have used any of our builds. Put on one zero, their energies agreed within 0.13 meV per atom in nine of ten, but about one magnetic run in fifty ended in another state."}, "notes": ["The moments are spins alone, and a site's is that within a sphere whose radius is about 0.4 of its atom's shortest bond.", "In our tests on oxides, the gap in r²SCAN with a U missed measured ones by 0.5 eV on average, and was about as often too wide as too narrow."], "caution": "Some of these results are doubtful; see the notes after them.", "structure": {"cell": {"a": 3, "b": 4.663, "c": 7.418, "beta": 90.07}, "sites": [["Mn", "2a", 0.2473, 0, 0.3457], ["Ge", "2a", 0.2493, 0.0314, 0.7955], ["O", "2a", 0.2495, 0.787, 0.5918], ["O", "2a", 0.2506, 0.3343, 0.1129]], "relaxed_in": "r²SCAN+U+rVV10 (U = 1.7 eV on Mn)", "starting_structure": "a calculated one from the Alexandria database"}, "values": {"magnetic_order": "antiferromagnetic", "kind_of_order_is_decided_in_this_method": true, "net_moment_μB_per_formula_unit": 0.0, "site_moments_μB": {"Mn": [4.01, -4.01]}, "list_of_orders_from_another_structure_or_filling": [{"order": "the ground state's order (spins opposed in all of the Mn–Mn pairs at 3.04 Å, half at 3.67 Å, none at 4.78 Å and all at 5.61 Å)", "energy_meV_per_magnetic_atom": -89}, {"order": "spins opposed in all of the Mn–Mn pairs at 3.04 Å, half at 3.67 Å, none at 4.78 Å and none at 5.61 Å", "energy_meV_per_magnetic_atom": -89}, {"order": "spins opposed in all of the Mn–Mn pairs at 3.04 Å, half at 3.67 Å, all at 4.78 Å and half at 5.61 Å", "energy_meV_per_magnetic_atom": -88}, {"order": "spins opposed in half of the Mn–Mn pairs at 3.04 Å, 1/4 at 3.67 Å, none at 4.78 Å and none at 5.61 Å", "energy_meV_per_magnetic_atom": -49}, {"order": "parallel spins", "energy_meV_per_magnetic_atom": 0}]}, "ground_state": {"method": "r²SCAN+U+rVV10", "program": "dft", "energy_above_hull_meV_per_atom": 197}, "notes_on_the_results": {"notes": ["By their coarse meshes of k-points, the list's energies can be several meV off.", "The runs in the list of orders had another structure, spin state or filling of the orbitals than the ground state, so their energies don't measure the coupling of its spins.", "In a separate calculation of its elastic constants at 0 K, a strain lowered the structure's energy, so it came out mechanically unstable. These values are for it undistorted.", "The crystal's structure is within 0.1 Å of space group Pmn2_1.", "The crystal's relaxation began in space group Cmc2_1 with 8 atoms in the primitive cell, and didn't keep that symmetry.", "Spins are opposed in all of the Mn–Mn pairs at 3.00 Å and in half at 3.60 Å. The spins form alternating (1 0 −1) layers, 2.8 Å apart.", "This is the lowest state found from nine collinear starts. The list's distances and energies, per Mn, are from rougher runs with fewer k-points, on the structure to which parallel spins first relaxed. With the two compared states relaxed and with the full k-points, this state lies 112 meV per Mn below parallel spins. The list leaves out further states, from −32 up.", "Parallel spins gain 36 meV per Mn by a distortion that changes the crystal's symmetry, to which an opposed order led, and the comparison allows for that."]}}